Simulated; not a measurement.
{"formula": "BaCa(SO4)2", "space_group": "P-3m1", "property": "electric field gradients and quadrupole couplings", "method": {"name": "r²SCAN", "program": "dft", "known_error": "In our tests on 74 crystals, 83 quadrupole couplings of various elements lay typically 10% from the measured ones, and within 25% four times in five, though small ones can be far off."}, "notes": ["The gradients are for atoms at rest. Vzz is the tensor's principal value of largest size. A coupling is the size of eQVzz/h, for the isotope's tabulated quadrupole moment Q (Stone, IAEA, INDC(NDS)-0833, 2021). A site's number counts its element's sites in the structure's order.", "The remaining notes are on the crystal's structure and ground state.", "The gap in r²SCAN is typically 20 to 30% too narrow, by our tests."], "values": {"sites": {"Ba": {"Vzz_1e21_V_per_m2": -8.8, "asymmetry": 0.0, "isotope": "137Ba", "quadrupole_coupling_size_MHz": 50.2, "highest_NQR_line_MHz": 25.1}, "Ca": {"Vzz_1e21_V_per_m2": -2.27, "asymmetry": 0.0, "isotope": "43Ca", "quadrupole_coupling_size_MHz": 2.24, "highest_NQR_line_MHz": 0.481}, "S": {"Vzz_1e21_V_per_m2": -0.99, "asymmetry": 0.0, "isotope": "33S", "quadrupole_coupling_size_MHz": 1.66, "highest_NQR_line_MHz": 0.829}, "O1": {"Vzz_1e21_V_per_m2": 13.0, "asymmetry": 0.0, "Vzz_axis": "along c (towards a neighbouring S)", "isotope": "17O", "quadrupole_coupling_size_MHz": 8.07, "highest_NQR_line_MHz": 2.42}, "O2": {"Vzz_1e21_V_per_m2": 13.4, "asymmetry": 0.12, "Vzz_axis": "towards a neighbouring S", "isotope": "17O", "quadrupole_coupling_size_MHz": 8.28, "highest_NQR_line_MHz": 2.48}}}, "structure": {"cell": {"a": 5.333, "c": 7.754}, "sites": [["Ba", "1a", 0, 0, 0], ["Ca", "1b", 0, 0, 0.5], ["S", "2d", "1/3", "2/3", 0.2331], ["O", "2d", "1/3", "2/3", 0.0427], ["O", "6i", 0.1823, 0.8177, 0.2961]], "relaxed_in": "r²SCAN", "starting_structure": "a calculated one from the Alexandria database"}, "ground_state": {"method": "r²SCAN", "program": "dft", "energy_above_hull_meV_per_atom": 37, "magnetic_order": "none"}, "notes_on_the_results": {"notes": ["By Löwdin's projections, O1's p orbital along the axis of Vzz holds 1.45 electrons, and the two across it 1.77 each on average; O2's p orbital along the axis of Vzz holds 1.45 electrons, and the two across it 1.79 each on average. These counts move charge from anions to cations, so they compare only between sites with like neighbours, and to about 0.03 electron. In our tests such counts followed large changes of a gradient, but not always those of about 10%."]}, "run_times": {"this_property": ["r²SCAN single point with electric field gradients (12 atoms, 240 k-points): 9 s on 4 vCPUs (AMD EPYC).", "r²SCAN single point (12 atoms, 240 k-points): 13 s on 4 vCPUs (AMD EPYC).", "Together these used 88 vCPU-seconds."]}}